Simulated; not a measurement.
{"subject": "Diffusion of one Ag adatom on Ru(10-10)", "series": ["Adatoms on Ru(10-10), in which the adatom changes", "Ag adatoms on metals' hcp (10-10) faces, in which the substrate's metal changes"], "substrate": "The cell has Ru₆₄ and one adatom, in 10.76 × 8.49 Å at 90°, and is 23.3 Å high. It was cut from the hcp crystal (a = 2.691 Å in PBEsol, and r²SCAN+rVV10's c/a of 1.577), with close-packed rows along x, and its lowest 24 atoms are held. The clean slab was relaxed in each semilocal method, also from one random shake, which found nothing lower by over 0.02 eV. No other reconstruction was tried, whatever the real face does.", "method": {"PBEsol": "Plane-wave PAW in the DFT code, with a cutoff of 420 eV (the middle of a smooth one), 3 × 4 k-points shifted off Γ, Gaussian smearing of 0.15 eV extrapolated to zero, and a dipole correction. Sites and saddles were run without spin, unless a test of each found a lower magnetic state. Each site and saddle is converged to 0.03 eV/Å on DFT's own forces, and each saddle's DFT curvature along its path is negative or nearly zero, unless a doubt says otherwise. Forces had an SCF tolerance of 1e-6 eV an atom, which is looser than the default. Each energy had the default, and the program's search for lower electronic states. In a magnetic slab that search keeps the order of the slab's moments.", "r²SCAN+rVV10": "Converged in the same way at its own lattice constant (+0.2%), with a cutoff of 450 eV. Its points began at PBEsol's, and it had no search of its own for other sites or paths.", "RPBE": "Converged in the same way at its own lattice constant (+1.6%), with a cutoff of 420 eV. Its points began at PBEsol's, and it had no search of its own for other sites or paths.", "search": "The learned potential PET-MAD-S v1.6.0 and then PET-OMAD-S v1.0.0, corrected to this case's 34 PBEsol points, proposed the structures. From 10 unlike places it found 1 site and traced 2 paths between sites, and 5 exchanges with one surface atom, of which DFT followed the lowest if it came within about 0.6 eV of the hops. Every energy here is DFT's, but which sites a saddle joins, and the stability of each point in other directions, rest on that corrected potential. An exchange that DFT didn't follow can still end far below the adatom's lowest site.", "left_out": "The energies have no zero-point or thermal part, and no spin–orbit coupling. The cell is neutral, and the surface has no defects but those named."}, "known_errors": ["Against 87 measured barriers on flat faces, mostly of metals, r²SCAN+rVV10's median error is 26% (0.08 eV), more often too high than too low, which misses our mark of 20%. Between cases that share an adatom or a substrate and differ by over 0.1 eV, it has the right order in 169 of 186 pairs, with a mean error of 47% of the mean difference. The measurements have errors too, and those of different laboratories sometimes differ severalfold. On the 67 that all three have, the median errors are 25% in r²SCAN+rVV10, 26% in PBEsol and 19% in RPBE.", "Against 26 measured adsorption energies of metal atoms, nearly all on metals, r²SCAN+rVV10's median error is 26% (0.53 eV; always guessing the measured median gives 15%), and it binds too strongly in 21. That misses our mark of 10%.", "A harder search from other starts, begun on another potential, was made for 24 random cases of this sort. It changed none of 31 barriers by over 0.03 eV, and 2 more had a value in only one of the searches. Rearranged structures are only met by chance, and it met one over 0.1 eV below the usual search's lowest in 1 of those cases. In one its lowest site was 1.6 eV (20%) higher.", "In 15 random cases on flat metals, two more layers with a finer k-mesh and more vacuum changed barriers by a mean of 0.01 eV (2% of their mean size) and at most 0.03 eV, and adsorption energies by a mean of 0.04 eV (1% or less of their mean size) and at most 0.14 eV. In 1 case the larger cell gave no barrier. In one more the two cells' lowest sites were unlike structures, 2.8 eV apart.", "In 11 random cases on flat metals, a wider cell changed barriers by a mean of 0.01 eV (3% of their mean size) and at most 0.07 eV, and adsorption energies by a mean of 0.04 eV (1% of their mean size) and at most 0.11 eV. In one more the two cells' lowest sites were unlike structures, 1.1 eV apart."], "meanings": "An adsorption energy is from the clean slab and the free atom, and is negative where the atom binds. A barrier for hopping is the highest saddle on the lowest route that was found from the adatom's lowest site to a copy of it, less that site's energy. A structure counts as rearranged, and not as a site, if an atom of the slab has left its place, or if the adatom lies over 2 Å below where it would touch the slab from above (by covalent radii).", "doubts": ["Some of these results are doubtful; see the notes after them."], "energies_eV": {"barrier for hopping, in the easiest direction": {"PBEsol": 0.165, "r²SCAN+rVV10": 0.14, "RPBE": 0.125}, "barrier for hopping, in any other direction": {"PBEsol": 0.665, "r²SCAN+rVV10": 0.674, "RPBE": 0.447}, "adsorption energy": {"PBEsol": -3.18, "r²SCAN+rVV10": -3.243, "RPBE": -2.263}}, "agreement_between_methods": ["The barrier for hopping spans 0.040 eV among these 3 methods, or 28% of their mean size.", "The adsorption energy spans 0.980 eV among these 3 methods, or 34% of their mean size.", "They agree on the sign of each energy that more than one of them gives."], "rates_per_second": {"about": "At 25, 100, 250 and 400 °C, for crossing one copy of that saddle from the site that its barrier counts from, by transition-state theory with no tunnelling or recrossing. Every method takes PBEsol's prefactors, which treat the adatom alone, on a held slab, as a quantum harmonic oscillator. The prefactors haven't been checked against measurements, and an error of 0.1 eV in a barrier changes a rate 49-fold at 25 °C and 5.6-fold at 400 °C.", "hopping, in the easiest direction": {"prefactor": "3.7e12, 3.7e12, 3.7e12, 3.7e12 (from vibrations of 1.4, 2.6 and 4.3 THz at the site, and 0.9 and 4.6 THz across the saddle)", "note": "The barrier is under 3 kT from 250 °C in RPBE, and from 400 °C in PBEsol and r²SCAN+rVV10. The motion is then no longer by separate hops, and the rate is only a scale.", "PBEsol": "6.0e9, 2.2e10, 9.4e10, 2.1e11", "r²SCAN+rVV10": "1.6e10, 4.7e10, 1.6e11, 3.3e11", "RPBE": "2.8e10, 7.5e10, 2.3e11, 4.2e11", "fastest_over_slowest": "4.7, 3.5, 2.4, 2"}, "hopping, in any other direction": {"prefactor": "1.8e12, 1.8e12, 1.8e12, 1.8e12 (from vibrations of 1.4, 2.6 and 4.3 THz at the site, and 2.0 and 4.2 THz across the saddle)", "PBEsol": "1.1e1, 1.9e3, 7.2e5, 1.9e7", "r²SCAN+rVV10": "7.4e0, 1.4e3, 5.9e5, 1.6e7", "RPBE": "5.1e4, 1.7e6, 9.0e7, 8.2e8", "fastest_over_slowest": "6.9e3, 1.2e3, 1.5e2, 50"}}, "routes_in_PBEsol": {"barrier for hopping, in the easiest direction": "The route runs along the close-packed rows. On the corrected potential the route has 1 move, of 2.7 Å, and advances by (-2.7, 0.0) Å.", "barrier for hopping, in any other direction": "The route runs across the close-packed rows. On the corrected potential the route has 1 move, of 4.2 Å, and advances by (0.0, 4.2) Å."}, "sites_and_saddles_in_PBEsol": {"lowest site": {"place": "a long bridge, in the trough", "nearest_neighbours_A": "2 Ru at 2.73, 2 Ru at 2.75", "height_over_the_clean_slab's_outermost_atom_A": 1.7, "most_displaced_atom_of_the_slab": "Ru, by 0.05 Å", "adatom's_Bader_charge_e": -0.01, "adatom's_Hirshfeld_moment_muB": 0.0, "change_in_the_work_function_eV": -0.28, "atoms_around_the_adatom_A": "Ag 0.00 0.00 0.00; Ru -1.36 0.00 -2.37; Ru 1.36 0.00 -2.37; Ru 0.00 -2.17 -1.68; Ru 0.00 2.17 -1.68; Ru -2.69 -2.12 -1.69; Ru -2.69 2.11 -1.69; Ru 2.69 -2.12 -1.69; Ru 2.69 2.12 -1.69"}, "saddle of the hop in the easiest direction": {"energy_over_the_lowest_site_eV": 0.165, "place": "a hollow of the trough", "nearest_neighbours_A": "1 Ru at 2.52, 1 Ru at 3.00, 1 Ru at 3.02", "height_over_the_clean_slab's_outermost_atom_A": 1.77, "most_displaced_atom_of_the_slab": "Ru, by 0.10 Å", "adatom's_Bader_charge_e": 0.0, "adatom's_Hirshfeld_moment_muB": 0.0, "change_in_the_work_function_eV": -0.26, "adatom's_rough_share_of_the_motion_along_the_path": 0.98, "atoms_around_the_adatom_A": "Ag 0.00 0.00 0.00; Ru -0.08 -0.01 -2.52; Ru 1.25 2.11 -1.74; Ru 1.25 -2.13 -1.74; Ru -1.40 2.10 -1.74; Ru -1.40 -2.13 -1.74; Ru 2.62 -0.01 -2.41; Ru -2.78 -0.01 -2.42"}, "saddle of the hop in another direction": {"energy_over_the_lowest_site_eV": 0.665, "place": "a short bridge, on a row", "nearest_neighbours_A": "2 Ru at 2.64", "height_over_the_clean_slab's_outermost_atom_A": 2.28, "most_displaced_atom_of_the_slab": "Ru, by 0.02 Å", "adatom's_Bader_charge_e": 0.0, "adatom's_Hirshfeld_moment_muB": 0.0, "change_in_the_work_function_eV": -0.4, "adatom's_rough_share_of_the_motion_along_the_path": 0.99, "atoms_around_the_adatom_A": "Ag 0.00 0.00 0.00; Ru -1.35 0.00 -2.27; Ru 1.35 0.00 -2.27; Ru 0.00 -2.12 -2.93; Ru 0.00 2.12 -2.93; Ru 0.00 0.00 -4.49; Ru -2.69 -2.12 -2.94; Ru -2.69 2.12 -2.94; Ru 2.69 -2.12 -2.94; Ru 2.69 2.12 -2.94"}}, "clean_surface": {"work_function_eV": {"PBEsol": 4.86, "r²SCAN+rVV10": 4.87, "RPBE": 4.57}, "top_layer's_d_band_centre_from_the_Fermi_level_eV": {"PBEsol": {"Ru": -1.56}}, "largest_Hirshfeld_moment_of_an_atom_muB": {"PBEsol": 0.0, "r²SCAN+rVV10": 0.99, "RPBE": 0.15}}, "free_atom": {"moment_muB": {"PBEsol": 1.0, "r²SCAN+rVV10": 1.0, "RPBE": 1.0}}, "notes_on_the_results": {"doubts": ["For the lowest site, saddle of the hop in the easiest direction, saddle of the hop in another direction and clean slab, the program warned in RPBE that it couldn't confirm the electronic state as the lowest.", "The clean slab is magnetic in r²SCAN+rVV10 (up to 0.99 μB on an atom) and RPBE (up to 0.15 μB on an atom), but not in PBEsol. That magnetism may be an error of the functional, which its values then carry."]}, "run_times": ["r²SCAN+rVV10 relaxation of a bulk metal in the DFT code (2 atoms): 12 s on 8 vCPUs (AMD EPYC).", "r²SCAN+rVV10 relaxation of a clean slab (64 atoms): 2,455 s on 16 vCPUs (AMD EPYC).", "PBEsol relaxation of a bulk metal in the DFT code (2 atoms): 8 s on 8 vCPUs (AMD EPYC).", "PBEsol relaxation of a clean slab, 2 runs (64 atoms): 76 to 280 s each on 16 vCPUs (AMD EPYC).", "search for sites and paths on the learned potential PET-MAD-S v1.6.0 (65 atoms): 178 s on 8 vCPUs (AMD EPYC).", "PBEsol single points that steer the search in the DFT code, 2 runs (65 atoms): 95 to 167 s each on 16 vCPUs (AMD EPYC 9755, Intel Xeon 6975P-C).", "search for sites and paths on the learned potential PET-OMAD-S v1.0.0, corrected to the DFT points so far, 3 runs (65 atoms): 132 to 309 s each on 8 vCPUs (AMD EPYC, Intel Xeon).", "PBEsol points that settle a minimum, and its search for lower states, in the DFT code, 2 runs (65 atoms): 503 to 744 s each on 16 vCPUs (Intel Xeon).", "PBEsol points that settle a saddle, and its search for lower states, in the DFT code, 2 runs (65 atoms): 380 to 1,533 s each on 16 vCPUs (AMD EPYC).", "PBEsol single point of a clean slab, with the search for lower states, in the DFT code (64 atoms): 304 s on 16 vCPUs (AMD EPYC).", "PBEsol states of a free atom in the DFT code (1 atoms): 9 s on 8 vCPUs (AMD EPYC).", "PBEsol single points for the adatom's vibrations in the DFT code, 3 runs (65 atoms): 175 to 465 s each on 16 vCPUs (AMD EPYC, Intel Xeon).", "r²SCAN+rVV10 single point of a clean slab, with the search for lower states, in the DFT code (64 atoms): 448 s on 16 vCPUs (AMD EPYC).", "r²SCAN+rVV10 states of a free atom in the DFT code (1 atoms): 28 s on 8 vCPUs (AMD EPYC).", "r²SCAN+rVV10 points that settle a saddle, and its search for lower states, in the DFT code, 2 runs (65 atoms): 622 to 1,204 s each on 16 vCPUs (AMD EPYC).", "r²SCAN+rVV10 points that settle a minimum, and its search for lower states, in the DFT code (65 atoms): 540 s on 16 vCPUs (AMD EPYC).", "RPBE relaxation of a bulk metal in the DFT code (2 atoms): 8 s on 8 vCPUs (AMD EPYC).", "RPBE relaxation of a clean slab, 2 runs (64 atoms): 275 to 700 s each on 16 vCPUs (AMD EPYC).", "RPBE single point of a clean slab, with the search for lower states, in the DFT code (64 atoms): 971 s on 16 vCPUs (AMD EPYC).", "RPBE states of a free atom in the DFT code (1 atoms): 10 s on 8 vCPUs (AMD EPYC).", "RPBE points that settle a saddle, and its search for lower states, in the DFT code, 2 runs (65 atoms): 927 to 1,949 s each on 16 vCPUs (AMD EPYC, Intel Xeon).", "RPBE points that settle a minimum, and its search for lower states, in the DFT code (65 atoms): 1,378 s on 16 vCPUs (Intel Xeon)."]}